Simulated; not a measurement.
{"formula": "K3PtH5", "space_group": "P4/mbm", "property": "electronic permittivity and Born charges", "method": {"name": "HSE06 perturbation theory, with the ions held, on the structure from r²SCAN", "program": "dft", "known_error": "In our tests of HSE06 on 19 crystals without moments, the electronic permittivity was typically 2% from the measured one, and at worst 35% too low."}, "notes": ["The indices and the reflectance, at normal incidence, hold well below the gap and above the vibrations, and the polarisability is by Clausius and Mossotti's relation. A single permittivity is a mean over directions, and the single index and the reflectance follow from the mean electronic permittivity. The principal indices are listed lowest first, and the birefringence is their spread.", "Tensors have x along a and y in the plane of a and b, and a Born tensor is that of the atom at its site's listed position, with a row for each direction of the field. An element's sites are numbered in the structure's order.", "The structure's stability wasn't tested in HSE06.", "The values leave out spin–orbit coupling.", "The remaining notes are on the crystal's structure and ground state.", "The gap in r²SCAN is typically 20 to 30% too narrow, by our tests."], "values": {"electronic_permittivity": 2.96, "refractive_index": 1.72, "principal_refractive_indices": [1.706, 1.706, 1.747], "birefringence": 0.041, "reflectance_below_the_gap": 0.07, "electronic_polarisability_Å3_per_formula_unit": 14.6, "electronic_permittivity_tensor": [[2.91, 0, 0], [0, 2.91, 0], [0, 0, 3.05]], "born_charges_e": [{"site": "K1", "mean": 1.13, "tensor": [[1.24, -0.01, 0], [0.01, 1.24, 0], [0, 0, 0.91]]}, {"site": "K2", "mean": 1.07, "tensor": [[0.98, 0.16, 0], [0.16, 0.98, 0], [0, 0, 1.23]]}, {"site": "Pt", "mean": -0.67, "tensor": [[-0.95, -0.75, 0], [-0.75, -0.95, 0], [0, 0, -0.12]]}, {"site": "H1", "mean": -1.01, "tensor": [[-0.98, 0.08, 0], [-0.08, -0.98, 0], [0, 0, -1.07]]}, {"site": "H2", "mean": -0.4, "tensor": [[-0.32, -0.18, 0.41], [-0.18, -0.32, 0.41], [0.42, 0.42, -0.55]]}]}, "structure": {"cell": {"a": 7.356, "c": 5.719}, "sites": [["K", "2a", 0, 0, 0], ["K", "4h", 0.1833, 0.6833, 0.5], ["Pt", "2d", 0, 0.5, 0], ["H", "2b", 0, 0, 0.5], ["H", "8k", 0.3869, 0.8869, 0.2011]], "relaxed_in": "r²SCAN", "starting_structure": "a calculated one from the Materials Project"}, "ground_state": {"method": "r²SCAN", "program": "dft", "energy_above_hull_meV_per_atom": 4, "magnetic_order": "none"}, "run_times": {"this_property": ["HSE06 single point (18 atoms, 8 k-points): 10 s on 16 vCPUs (Intel Xeon).", "HSE06 DFPT permittivity and Born charges with their ground state (18 atoms, 8 k-points, further k-points of its own for the field's response): 62 s on 16 vCPUs (Intel Xeon).", "Together these used 19 vCPU-minutes."]}}